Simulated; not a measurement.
{"formula": "Zr2Ni2InSb", "space_group": "I-42d", "property": "Seebeck coefficient against doping and temperature", "of": {"carriers": "holes"}, "method": {"name": "Boltzmann equation at a constant relaxation time, on HSE06's bands with spin–orbit coupling, as our own script fitted them to its levels and r²SCAN's", "program": "The DFT code and BoltzTraP2 26.3.1", "known_error": "In our tests on 16 doped crystals with gaps under 1 eV in r²SCAN, it missed 66 measured coefficients by 20 μV/K in the median, and nine in ten by under 70."}, "notes": ["BoltzTraP2 interpolated the bands from 238 k-points that symmetry leaves distinct, and misses further points near the edges by about 2 meV.", "The undoped values hang on the gap, and the coefficient above all on the assumption that electrons and holes have the same relaxation time. At 300 K they hold only for a perfect crystal, since a real one's defects can outnumber so few carriers. At 300 K the coefficient can be tens of μV/K off, since the sums count no state over 18 kT from the Fermi level.", "Each mass is that of one parabolic band with as many holes and the same conductivity or Seebeck coefficient. Those are of the holes alone, and count the undoped crystal's own among them.", "The values without an axis are for grains of all orientations side by side.", "While one sign of carrier conducts, the coefficient depends on how the relaxation time changes with energy, and not on its length. The second set of values has scattering in proportion to the density of states, which in doped crystals missed measurements by more, nearly always falling short, and sometimes had the wrong sign.", "Doping only moves the Fermi level in the static crystal's bands, which is crude at 10²¹ per cm³. Phonon drag and polarons are left out, and whether the crystal can be so doped or so heated isn't calculated.", "The remaining notes are on the crystal's structure and ground state.", "In an intermetallic compound, boride, carbide or silicide of a transition metal, the gap in r²SCAN can be too wide as well as too narrow."], "caution": "Some of these results are doubtful; see the notes after them.", "values": {"net_doping_per_cm3": [1e+18, 1e+19, 1e+20, 1e+21], "seebeck_coefficient_microvolt_per_K": {"300 K": [656, 458, 261, 86], "600 K": [130, 513, 334, 146], "900 K": [-171, 10, 351, 184]}, "seebeck_coefficient_with_scattering_by_density_of_states_microvolt_per_K": {"300 K": [610, 412, 219, 56], "600 K": [-337, 408, 292, 108], "900 K": [-342, -287, 238, 143]}, "seebeck_coefficient_by_axis_microvolt_per_K": {"a": {"300 K": [663, 465, 269, 93], "600 K": [190, 523, 342, 152], "900 K": [-123, 66, 360, 187]}, "c": {"300 K": [636, 438, 240, 58], "600 K": [-36, 477, 307, 122], "900 K": [-282, -142, 313, 168]}}, "conductivity_over_relaxation_time_1e18_per_ohm_m_s": {"300 K": [0.028, 0.28, 2.8, 24], "600 K": [0.057, 0.24, 2.4, 21], "900 K": [0.7, 0.64, 2.1, 18]}, "conductivity_over_relaxation_time_by_axis_1e18_per_ohm_m_s": {"a": {"300 K": [0.031, 0.31, 3.1, 29], "600 K": [0.063, 0.29, 2.8, 26], "900 K": [0.74, 0.7, 2.5, 23]}, "c": {"300 K": [0.022, 0.22, 2.2, 15], "600 K": [0.045, 0.16, 1.5, 12], "900 K": [0.63, 0.51, 1.2, 9.7]}}, "undoped_seebeck_coefficient_microvolt_per_K": {"300 K": -388, "600 K": -232, "900 K": -188}, "undoped_seebeck_coefficient_with_scattering_by_density_of_states_microvolt_per_K": {"300 K": -888, "600 K": -476, "900 K": -344}, "undoped_seebeck_coefficient_by_axis_microvolt_per_K": {"a": {"300 K": -365, "600 K": -179, "900 K": -143}, "c": {"300 K": -448, "600 K": -357, "900 K": -294}}, "undoped_conductivity_over_relaxation_time_1e18_per_ohm_m_s": {"300 K": 7.1e-05, "600 K": 0.061, "900 K": 0.72}, "undoped_conductivity_over_relaxation_time_by_axis_1e18_per_ohm_m_s": {"a": {"300 K": 7.7e-05, "600 K": 0.064, "900 K": 0.75}, "c": {"300 K": 6e-05, "600 K": 0.055, "900 K": 0.65}}, "undoped_carriers_of_each_sign_per_cm3": {"300 K": 780000000000000.0, "600 K": 7.4e+17, "900 K": 9.6e+18}, "fermi_level_below_the_valence_band_top_eV": {"300 K": [-0.13, -0.07, -0.01, 0.09], "600 K": [-0.3, -0.2, -0.08, 0.07], "900 K": [-0.35, -0.32, -0.17, 0.03]}, "conductivity_mass_in_electron_masses": {"300 K": [1.0, 1.0, 1.0, 1.2], "600 K": [1.2, 1.2, 1.2, 1.3], "900 K": [1.4, 1.4, 1.4, 1.5]}, "seebeck_mass_in_electron_masses": {"300 K": [3.5, 3.5, 3.5, 3.0], "600 K": [3.1, 3.1, 3.1, 3.0], "900 K": [2.9, 2.9, 2.9, 2.8]}, "highest_power_factor_over_relaxation_time_1e10_W_per_m_K2_s": {"300 K": 24, "600 K": 47, "900 K": 62}, "doping_at_that_power_factor_per_cm3": {"300 K": 3e+20, "600 K": 7e+20, "900 K": 1e+21}, "seebeck_coefficient_at_that_power_factor_microvolt_per_K": {"300 K": 161, "600 K": 170, "900 K": 184}, "gap_of_these_bands_eV": 0.58}, "structure": {"cell": {"a": 6.107, "c": 12.239}, "sites": [["Zr", "8c", 0, 0, 0.2459], ["Ni", "8d", 0.2598, 0.25, 0.125], ["In", "4a", 0, 0, 0], ["Sb", "4b", 0, 0, 0.5]], "relaxed_in": "r²SCAN", "starting_structure": "a calculated one from the Open Quantum Materials Database"}, "ground_state": {"method": "r²SCAN", "program": "dft", "energy_above_hull_meV_per_atom": 0, "magnetic_order": "none"}, "notes_on_the_results": {"notes": ["The bands are r²SCAN's, corrected by a fit to HSE06's own levels at 35 k-points. Near the edges the fit misses a point that is left out of it by about 6 meV, on average.", "The bands have a gap of 0.58 eV, against a gap of 0.60 eV in r²SCAN with spin–orbit coupling. HSE06 was made self-consistent on a thin k-mesh, which can widen a narrow gap by about 0.05 eV.", "Within 0.3 eV of their top, the valence bands have maxima at Γ (one valley, shared by 3 bands) and at a point near k = (0.08, 0, 1) (4 valleys, in one spin–orbit branch, 0.01 eV lower). Here k is in the reciprocal axes of the conventional cell. Valleys with a barrier of under 15 meV between them count as one. Where the coupling parts the spins, a valley that is named for a point may lie beside it.", "The undoped crystal's own electrons and holes change the coefficient by 10 μV/K or more up to 10¹⁹ per cm³ at 600 K and up to 10²⁰ at 900 K, and the second set's often at heavier doping and lower temperature too. Those values, of which some even have their sign reversed, hang on the gap, and on giving electrons and holes the same relaxation time.", "The highest power factor is sought among the dopings of 10¹⁷ to 10²¹ per cm³ that give the coefficient the carriers' own sign, and leave the Fermi level within 0.5 eV of the gap. At 900 K it is still rising at one of those limits."]}, "run_times": {"this_property": ["r²SCAN+SOC single point with band energies, 9 runs (12 atoms, 75 k-points): from 12 s (bands at 4 k-points) to 41 s (bands at 61 k-points) on 16 vCPUs (AMD EPYC), summing to 4.1 min.", "Gaussian-process model of a hybrid's correction to the bands, 3 runs: 2 to 3 s each on 4 vCPUs (AMD EPYC), summing to 8 s.", "HSE06+SOC single point with band energies, 3 runs (12 atoms, 16 k-points, light settings): from 3.4 min (bands at 9 k-points) to 4.1 min (bands at 12 k-points) on 16 vCPUs (AMD EPYC), summing to 11 min.", "BoltzTraP2, band interpolation and Boltzmann transport (12 atoms, 20 bands, 238 irreducible k-points): 18 s on 4 vCPUs (AMD EPYC).", "BoltzTraP2, band interpolation and search for valleys (12 atoms, 20 bands, 238 irreducible k-points): 17 s on 4 vCPUs (AMD EPYC).", "Together these used 4.1 vCPU-hours."]}}